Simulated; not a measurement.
{"series": "Responses to fields and strains: AlN with 2n Mg on cation sites and n Ta on cation sites, in a cell of 48 formula units, as a film at +3% strain", "what_changes": "the number n", "about": "These values are gathered from the members' own records, and the series may have further members that aren't given here. A pair of members is compared in the methods that have both. The methods disagree on it if two put it in opposite orders, each by more than any stated margin, and it's otherwise too close to tell if one is within that margin. Signs are counted likewise. A percentage is null where the mean size is within the margin. Agreement between methods doesn't show that they're right.", "quantities": [{"quantity": "the wurtzite phase's static permittivity along c", "methods_and_checks": ["DFT, for one domain at 0 K, from structures that the learned potential PET-MAD proposed. Each functional has its own relaxations. Against measurements, the static permittivity of stress-free cells in r²SCAN+rVV10 had errors of −35 to +15% (9 values) in AlN and its alloys."], "members": [{"member": "n = 0 (Al48N48)", "r²SCAN+rVV10": 9.77, "r²SCAN": 9.76, "PBEsol": 10.56, "LDA": 10.27}, {"member": "n = 4 (Al36Mg8Ta4N48)", "r²SCAN+rVV10": 11.61, "r²SCAN": 11.54, "PBEsol": 12.73, "LDA": 12.55}, {"member": "n = 6 (Al30Mg12Ta6N48)", "r²SCAN+rVV10": 13.29, "r²SCAN": 13.05, "PBEsol": 14.97, "LDA": 15.23}], "agreement": {"margin": 0.05, "all methods": {"on_each_member's_sign": {"agree": 3, "disagree": 0}, "on_each_pair's_order": {"agree": 3, "disagree": 0}}, "r²SCAN against r²SCAN+rVV10": {"on_each_member's_sign": {"agree": 3, "disagree": 0}, "on_each_pair's_order": {"agree": 3, "disagree": 0}, "mean_difference": -0.107, "mean_absolute_difference_as_percent_of_the_mean_size": 0.9, "mean_absolute_difference_in_changes_between_members_as_percent_of_their_mean_size": 6.5}, "PBEsol against r²SCAN+rVV10": {"on_each_member's_sign": {"agree": 3, "disagree": 0}, "on_each_pair's_order": {"agree": 3, "disagree": 0}, "mean_difference": 1.2, "mean_absolute_difference_as_percent_of_the_mean_size": 10.4, "mean_absolute_difference_in_changes_between_members_as_percent_of_their_mean_size": 25.3}, "LDA against r²SCAN+rVV10": {"on_each_member's_sign": {"agree": 3, "disagree": 0}, "on_each_pair's_order": {"agree": 3, "disagree": 0}, "mean_difference": 1.13, "mean_absolute_difference_as_percent_of_the_mean_size": 9.7, "mean_absolute_difference_in_changes_between_members_as_percent_of_their_mean_size": 40.9}}}, {"quantity": "the wurtzite phase's e33, in C/m²", "methods_and_checks": ["DFT, for one domain at 0 K, from structures that the learned potential PET-MAD proposed. Each functional has its own relaxations. Against measurements, the constants e of stress-free cells in r²SCAN+rVV10 had errors of −13 to +24% (14 values) in AlN and its alloys."], "members": [{"member": "n = 0 (Al48N48)", "r²SCAN+rVV10": 2.13, "r²SCAN": 2.08, "PBEsol": 2.25, "LDA": 2.32}, {"member": "n = 4 (Al36Mg8Ta4N48)", "r²SCAN+rVV10": 2.72, "r²SCAN": 2.62, "PBEsol": 2.91, "LDA": 3.06}, {"member": "n = 6 (Al30Mg12Ta6N48)", "r²SCAN+rVV10": 3.35, "r²SCAN": 3.17, "PBEsol": 3.73, "LDA": 4.1}], "agreement": {"margin": 0.015, "all methods": {"on_each_member's_sign": {"agree": 3, "disagree": 0}, "on_each_pair's_order": {"agree": 3, "disagree": 0}}, "r²SCAN against r²SCAN+rVV10": {"on_each_member's_sign": {"agree": 3, "disagree": 0}, "on_each_pair's_order": {"agree": 3, "disagree": 0}, "mean_difference": -0.11, "mean_absolute_difference_as_percent_of_the_mean_size": 4.0, "mean_absolute_difference_in_changes_between_members_as_percent_of_their_mean_size": 10.7}, "PBEsol against r²SCAN+rVV10": {"on_each_member's_sign": {"agree": 3, "disagree": 0}, "on_each_pair's_order": {"agree": 3, "disagree": 0}, "mean_difference": 0.23, "mean_absolute_difference_as_percent_of_the_mean_size": 8.4, "mean_absolute_difference_in_changes_between_members_as_percent_of_their_mean_size": 21.3}, "LDA against r²SCAN+rVV10": {"on_each_member's_sign": {"agree": 3, "disagree": 0}, "on_each_pair's_order": {"agree": 3, "disagree": 0}, "mean_difference": 0.427, "mean_absolute_difference_as_percent_of_the_mean_size": 15.6, "mean_absolute_difference_in_changes_between_members_as_percent_of_their_mean_size": 45.9}}}, {"quantity": "the wurtzite phase's d33 with its plane clamped, in pm/V", "methods_and_checks": ["DFT, for one domain at 0 K, from structures that the learned potential PET-MAD proposed. Each functional has its own relaxations. Against measurements, the constants d of stress-free cells in r²SCAN+rVV10 had errors of −22 to +28% (9 values) in AlN and its alloys."], "members": [{"member": "n = 0 (Al48N48)", "r²SCAN+rVV10": 7.27, "r²SCAN": 7.08, "PBEsol": 8.55, "LDA": 8.44}, {"member": "n = 4 (Al36Mg8Ta4N48)", "r²SCAN+rVV10": 14.1, "r²SCAN": 13.31, "PBEsol": 17.3, "LDA": 17.87}, {"member": "n = 6 (Al30Mg12Ta6N48)", "r²SCAN+rVV10": 25.54, "r²SCAN": 22.75, "PBEsol": 37.02, "LDA": 45.58}], "agreement": {"margin": 0.05, "all methods": {"on_each_member's_sign": {"agree": 3, "disagree": 0}, "on_each_pair's_order": {"agree": 3, "disagree": 0}}, "r²SCAN against r²SCAN+rVV10": {"on_each_member's_sign": {"agree": 3, "disagree": 0}, "on_each_pair's_order": {"agree": 3, "disagree": 0}, "mean_difference": -1.26, "mean_absolute_difference_as_percent_of_the_mean_size": 8.0, "mean_absolute_difference_in_changes_between_members_as_percent_of_their_mean_size": 14.2}, "PBEsol against r²SCAN+rVV10": {"on_each_member's_sign": {"agree": 3, "disagree": 0}, "on_each_pair's_order": {"agree": 3, "disagree": 0}, "mean_difference": 5.32, "mean_absolute_difference_as_percent_of_the_mean_size": 34.0, "mean_absolute_difference_in_changes_between_members_as_percent_of_their_mean_size": 55.8}, "LDA against r²SCAN+rVV10": {"on_each_member's_sign": {"agree": 3, "disagree": 0}, "on_each_pair's_order": {"agree": 3, "disagree": 0}, "mean_difference": 8.33, "mean_absolute_difference_as_percent_of_the_mean_size": 53.3, "mean_absolute_difference_in_changes_between_members_as_percent_of_their_mean_size": 103.3}}}, {"quantity": "the wurtzite phase's thickness coupling kt², in %", "methods_and_checks": ["DFT, for one domain at 0 K, from structures that the learned potential PET-MAD proposed. Each functional has its own relaxations. Against measurements, the coupling of stress-free cells in r²SCAN+rVV10 had errors of −4 to +94% (7 values) in AlN and its alloys."], "members": [{"member": "n = 0 (Al48N48)", "r²SCAN+rVV10": 15.2, "r²SCAN": 14.6, "PBEsol": 17.1, "LDA": 17.7}, {"member": "n = 4 (Al36Mg8Ta4N48)", "r²SCAN+rVV10": 27.2, "r²SCAN": 25.5, "PBEsol": 30.8, "LDA": 33.0}, {"member": "n = 6 (Al30Mg12Ta6N48)", "r²SCAN+rVV10": 42.1, "r²SCAN": 38.4, "PBEsol": 51.0, "LDA": 58.1}], "agreement": {"margin": 0.15, "all methods": {"on_each_member's_sign": {"agree": 3, "disagree": 0}, "on_each_pair's_order": {"agree": 3, "disagree": 0}}, "r²SCAN against r²SCAN+rVV10": {"on_each_member's_sign": {"agree": 3, "disagree": 0}, "on_each_pair's_order": {"agree": 3, "disagree": 0}, "mean_difference": -2.0, "mean_absolute_difference_as_percent_of_the_mean_size": 7.1, "mean_absolute_difference_in_changes_between_members_as_percent_of_their_mean_size": 11.5}, "PBEsol against r²SCAN+rVV10": {"on_each_member's_sign": {"agree": 3, "disagree": 0}, "on_each_pair's_order": {"agree": 3, "disagree": 0}, "mean_difference": 4.8, "mean_absolute_difference_as_percent_of_the_mean_size": 17.0, "mean_absolute_difference_in_changes_between_members_as_percent_of_their_mean_size": 26.0}, "LDA against r²SCAN+rVV10": {"on_each_member's_sign": {"agree": 3, "disagree": 0}, "on_each_pair's_order": {"agree": 3, "disagree": 0}, "mean_difference": 8.1, "mean_absolute_difference_as_percent_of_the_mean_size": 28.8, "mean_absolute_difference_in_changes_between_members_as_percent_of_their_mean_size": 50.2}}}, {"quantity": "the wurtzite phase's C33, in GPa", "methods_and_checks": ["DFT, for one domain at 0 K, from structures that the learned potential PET-MAD proposed. Each functional has its own relaxations. Against measurements, the stiffness of stress-free cells in r²SCAN+rVV10 had errors of −16 to +14% (19 values) in AlN and its alloys."], "members": [{"member": "n = 0 (Al48N48)", "r²SCAN+rVV10": 293.0, "r²SCAN": 294.0, "PBEsol": 264.0, "LDA": 275.0}, {"member": "n = 4 (Al36Mg8Ta4N48)", "r²SCAN+rVV10": 193.0, "r²SCAN": 197.0, "PBEsol": 168.0, "LDA": 171.0}, {"member": "n = 6 (Al30Mg12Ta6N48)", "r²SCAN+rVV10": 131.0, "r²SCAN": 139.0, "PBEsol": 101.0, "LDA": 90.0}], "agreement": {"margin": 1.5, "all methods": {"on_each_member's_sign": {"agree": 3, "disagree": 0}, "on_each_pair's_order": {"agree": 3, "disagree": 0}}, "r²SCAN against r²SCAN+rVV10": {"on_each_member's_sign": {"agree": 3, "disagree": 0}, "on_each_pair's_order": {"agree": 3, "disagree": 0}, "mean_difference": 4.33, "mean_absolute_difference_as_percent_of_the_mean_size": 2.1, "mean_absolute_difference_in_changes_between_members_as_percent_of_their_mean_size": 4.3}, "PBEsol against r²SCAN+rVV10": {"on_each_member's_sign": {"agree": 3, "disagree": 0}, "on_each_pair's_order": {"agree": 3, "disagree": 0}, "mean_difference": -28.0, "mean_absolute_difference_as_percent_of_the_mean_size": 13.6, "mean_absolute_difference_in_changes_between_members_as_percent_of_their_mean_size": 3.1}, "LDA against r²SCAN+rVV10": {"on_each_member's_sign": {"agree": 3, "disagree": 0}, "on_each_pair's_order": {"agree": 3, "disagree": 0}, "mean_difference": -27.0, "mean_absolute_difference_as_percent_of_the_mean_size": 13.1, "mean_absolute_difference_in_changes_between_members_as_percent_of_their_mean_size": 14.2}}}]}